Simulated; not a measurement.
{"formula": "AgMgPO4", "space_group": "I-4", "property": "band gap under pressure", "method": {"name": "r²SCAN, from cells of slightly less and more volume with the shape and atoms relaxed, at 0 K", "program": "dft", "known_error": "In our tests of r²SCAN on nine mostly stiff crystals without moments, the gap's dE/d ln V was on average 1.0 eV from the measured one and its dE/dP 7 meV per GPa, though a soft crystal's error per GPa can be many times that."}, "notes": ["The remaining notes are on the crystal's structure and ground state.", "r²SCAN puts Cu's and Ag's filled d levels too high, so such a compound's gap is typically 0.8 to 1.5 eV too narrow, and can close."], "caution": "Some of these results are doubtful; see the notes after them.", "values": {"gap_slope_with_pressure_meV_per_GPa": -3.5, "gap_slope_with_log_volume_eV": 0.26, "least_direct_gap_slope_with_log_volume_eV": -0.3, "hydrostatic_bulk_modulus_GPa": 74.5}, "structure": {"cell": {"a": 5.133, "c": 7.637}, "sites": [["Ag", "2a", 0, 0, 0], ["Mg", "2b", 0, 0, 0.5], ["P", "2c", 0, 0.5, 0.25], ["O", "8g", 0.133, 0.2917, 0.3646]], "relaxed_in": "r²SCAN", "starting_structure": "a calculated one from the Alexandria database"}, "ground_state": {"method": "r²SCAN", "program": "dft", "energy_above_hull_meV_per_atom": 38, "band_gap_eV": 2.8, "magnetic_order": "none"}, "notes_on_the_results": {"notes": ["With 2% less and more volume (steps of 0.02 in ln V), and the shape and atoms relaxed, the pressure changes by +1.56 and −1.42 GPa, which is a bulk modulus of 74.5 GPa. Each 1% of volume changes a by 0.33% and c by 0.34%.", "The r²SCAN gap changes by −5 meV when squeezed and by +6 meV when stretched, so dE/d ln V is 0.26 eV and dE/dP is −3.5 meV per GPa.", "The least direct gap changes by +8 meV when squeezed and by −4 meV when stretched, so its dE/d ln V is −0.30 eV and its dE/dP is 4.0 meV per GPa. The two sides differ, so that slope is rough.", "A slope of under 1 eV in the volume is within the method's error, so even its sign is unsure.", "The remaining notes are on the crystal's structure and ground state.", "The crystal lies 38 meV per atom above another structure of this formula, one built by analogy with a form of AgCoPO₄, in space group P-1."]}, "run_times": {"this_property": ["r²SCAN relaxation in a fixed cell, 5 runs (7 atoms, 400 k-points): from 7 s (1 step) to 13 s (4 steps) on 16 vCPUs (AMD EPYC), summing to 48 s.", "r²SCAN single point with band energies, 3 runs (7 atoms, 5×5×5 k-mesh, bands at 41 k-points): 9 to 11 s each on 4 vCPUs (AMD EPYC), summing to 29 s.", "Together these used 15 vCPU-minutes."]}}